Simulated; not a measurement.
{"material": "Hf0.5Zr0.5O2 with Al on 3.12% of the cation sites and H on 1.56% of the anion sites, stress-free", "series": ["Hf0.5Zr0.5O2 with 1 Al on cation sites and 1 X on anion sites, in a cell of 32 formula units, stress-free: the element X changes", "Fluorite oxides with 1 Al on cation sites and 1 H on anion sites, in a cell of 32 formula units, stress-free: the host changes", "Hf0.5Zr0.5O2 with 1 X on cation sites and 1 H on anion sites, in a cell of 32 formula units, stress-free: the element X changes", "Hf0.5Zr0.5O2 with n Al on cation sites and n H on anion sites, in a cell of 32 formula units, stress-free: the number n changes"], "method": "Plane-wave PAW DFT in our DFT code, with static nuclei, in a neutral periodic cell of 32 formula units, Zr16Hf15AlO63H. Structures were searched with the learned potential PET-MAD, which also proposed the steps, and relaxed on r²SCAN+rVV10's forces at the k-point (¼, ¼, ¼). Values in r²SCAN, PBEsol and LDA are each relaxed again in that functional, on its own lattice, and HSE06's are single points on the r²SCAN+rVV10 structures. Energies, gaps and charges are taken on four k-points that include Γ, after a search for lower electronic states, which also tries spin in the main method, and in the others if the gap is narrow. A gap is between the last filled and the first empty level there, a defect's included. The smooth cutoff is centred at 570 eV, or 510 eV in HSE06. The cell's edges are free and its angles held. The polar phase's long axis is a, its polar and spacer layers alternate along b, and its polar axis is c. Space groups are those of the pure oxides. The starting state was tested for a plateau by relaxing its atoms further, towards 0.001 eV/Å, and then its cell if they moved, and any fall of over 0.5 meV per formula unit was kept. The reversed states and any minimum on a route weren't tested so. The cations are in one fixed quasi-random arrangement. VASP 6.6.1 repeated the r²SCAN+rVV10 points at (¼, ¼, ¼) and 600 eV. Coordinations are Hoppe's effective ones, with their weighted bond lengths. The dopants' and vacancies' sites aren't searched again in the reversed state, so it can differ in energy. Uniform reversal is a climbing elastic band on which the rows of anions along c are held in step, as is the ions' net shift along a and b. The atoms are otherwise free. A barrier is its top over the starting state. That top wasn't tested for a second unstable direction, so a lower way may lie beside it. The polarisation is half the charge that a reversal moves along c, by Berry phases. Those phases, and the images' and the reversed state's energies, are at (¼, ¼, ¼). The steepest slope is the field along c at which the band's own path would run downhill throughout. Nothing is relaxed in a field, so it only estimates the intrinsic coercive field. Real films switch by nuclei and moving walls, at lower fields. The free path holds no atoms, and its barrier depends on the cell's size. It was searched with PET-MAD, on which its way between the saddles rests. The other methods have only the saddle that is highest in the main one.", "known_errors": ["The checks against measurements give mean differences, for r²SCAN+rVV10 unless another method is named. Our marks were set beforehand. A value's is in brackets, and changes between compositions or stresses have to be within 50% of their size, with 80% going the right way.", "The polarisation by the tetragonal route, against spontaneous ones inferred from Y-doped HfO2 films: 12% off on 3 values (mark 20%). This met our marks.", "That polarisation, against √3 times the remanent one of (111) HfO2 films with Ce, Y or Zr: 2.1 times as large on 5 values (mark 20%); the changes are 46% off; 2 of 2 go the right way. This missed our marks. A remanent value counts only the part of a film that is polar and switches.", "The steepest slope of a uniform reversal's energy against its polarisation, on the route where it's least, against the coercive fields along c of (111) HfO2 films with Ce, Y or Zr: 7.7 times as large on 5 values (mark 50%). This missed our marks. Films switch by nuclei and moving walls.", "Barriers have no measured values. Other dopants weren't checked, nor the effects of vacancies or strain.", "VASP's r²SCAN+rVV10 differs by 4% on 22 barriers (of 74 meV per formula unit on average).", "In undoped crystals, on 24 barriers (of 106 meV per formula unit on average), the differences from the RPA are 5% for r²SCAN+rVV10, 7% for r²SCAN, 5% for PBEsol, 9% for LDA and 12% for HSE06.", "The free path is searched twice, the second time harder, and the lower sound one is kept. ", "Our DFT code warns that the Berry phases' mesh is coarse, but 2×2×4 k-points changed 15 polarisations by 0.3% at most.", "Another quasi-random arrangement of the dopants changed 48 uniform barriers by 11% on average, and 37 meV per formula unit at most."], "starting_state": {"r²SCAN+rVV10": {"a_b_c_A": [5.249, 5.025, 5.045], "volume_per_cation_site_A3": 33.27, "by_element": {"Al": {"coordination": 5.8, "bond_A": 1.955, "bader_charge_e": 2.6}, "Hf": {"coordination": 6.8, "bond_A": 2.125, "bader_charge_e": 2.72}, "Zr": {"coordination": 6.7, "bond_A": 2.142, "bader_charge_e": 2.69}, "O": {"coordination": 3.4, "bond_A": 2.127, "bader_charge_e": -1.36}, "H": {"coordination": 2.9, "bond_A": 2.047, "bader_charge_e": -0.61}}, "mean_anion_shifts_from_fluorite_A": {"tetragonal_along_a": 0.365, "polar_along_c": 0.277, "antipolar_along_c": 0.287}}, "gap_eV": {"r²SCAN+rVV10": 4.47, "HSE06": 5.61}}, "uniform_reversal": {"by the tetragonal structure": {"motion": "The threefold oxygens go back through their fluorite sites, and the same layers end polar.", "barrier_meV_per_formula_unit": {"r²SCAN+rVV10": 52.6, "r²SCAN": 50.1, "PBEsol": 51.2, "LDA": 51.1, "HSE06": 47.8, "r²SCAN+rVV10 in VASP": 54.1}, "polarisation_uC_per_cm2": {"r²SCAN+rVV10": 51.7, "r²SCAN": 49.6, "PBEsol": 52.4, "LDA": 54.9}, "steepest_slope_as_a_field_there_and_back_MV_per_cm": {"r²SCAN+rVV10": [13.7, 10.5], "r²SCAN": [13.3, 9.6], "PBEsol": [13.1, 10.3], "LDA": [13.7, 10.9]}, "reversed_state's_energy_meV_per_formula_unit": {"r²SCAN+rVV10": 15.2, "r²SCAN": 14.3, "PBEsol": 14.0, "LDA": 15.1}, "r²SCAN+rVV10": {"tetragonal_minimum": "yes", "anions'_mean_travel_against_the_cations_A": 0.549, "effective_charge_of_an_anion_over_that_travel_e": -1.95, "images": {"charge_switched_uC_per_cm2": [0.0, 6.8, 13.5, 21.0, 29.5, 38.5, 51.0, 64.0, 74.8, 82.0, 89.5, 96.4, 103.4], "energy_meV_per_formula_unit": [0.0, 8.1, 26.3, 43.8, 50.9, 45.6, 39.2, 45.8, 52.6, 48.7, 36.3, 21.8, 15.2], "largest_force_left_eV_per_A": 0.04}}, "top": {"r²SCAN+rVV10": {"a_b_c_A": [5.224, 5.058, 5.062], "volume_per_cation_site_A3": 33.44, "by_element": {"Al": {"coordination": 4.0, "bond_A": 1.834, "bader_charge_e": 2.58}, "Hf": {"coordination": 6.4, "bond_A": 2.118, "bader_charge_e": 2.73}, "Zr": {"coordination": 6.3, "bond_A": 2.134, "bader_charge_e": 2.69}, "O": {"coordination": 3.1, "bond_A": 2.114, "bader_charge_e": -1.36}, "H": {"coordination": 2.6, "bond_A": 2.072, "bader_charge_e": -0.62}}, "mean_anion_shifts_from_fluorite_A": {"tetragonal_along_a": 0.314, "polar_along_c": -0.114, "antipolar_along_c": -0.092}}, "gap_eV": {"r²SCAN+rVV10": 4.74, "HSE06": 5.9}}}, "with the layers changing roles": {"motion": "The spacer layers turn polar as the polar ones turn into spacers. Halfway is the Pbcn structure, or the tetragonal one where the antipolar shift vanishes.", "barrier_meV_per_formula_unit": {"r²SCAN+rVV10": 103.4, "r²SCAN": 76.3, "PBEsol": 100.6, "HSE06": 60.3, "r²SCAN+rVV10 in VASP": 107.9}, "HSE06_along_the_band": {"about": "The r²SCAN+rVV10 top is image 8, where the start is 0. HSE06 was run on each inner image whose r²SCAN+rVV10 energy over the start is positive and exceeds 80% of HSE06's at that top, and its highest counts as its top. Its own path wasn't relaxed.", "energy_by_image_meV_per_formula_unit": {"2": 33.9, "3": 53.5, "4": 49.6, "5": 41.4, "6": 36.4, "7": 45.3, "8": 56.6, "9": 60.3, "10": 41.2}}, "another_way": "In r²SCAN+rVV10 this band keeps an antipolar shift halfway, as the Pbcn structure does. A second band to the same state, begun by the tetragonal structure, has a barrier of 60.3 meV per formula unit. So this route's other values aren't for the lowest way to that state.", "polarisation_uC_per_cm2": {"r²SCAN+rVV10": 51.7, "r²SCAN": 49.7, "PBEsol": 51.8, "LDA": 54.2}, "steepest_slope_as_a_field_there_and_back_MV_per_cm": {"r²SCAN+rVV10": [17.6, 15.0], "r²SCAN": [14.1, 11.7], "PBEsol": [17.1, 14.6]}, "reversed_state's_energy_meV_per_formula_unit": {"r²SCAN+rVV10": 18.0, "r²SCAN": 17.4, "PBEsol": 16.1, "LDA": 17.1}, "no_field": "In LDA the band takes another way, or is too irregular for one.", "antipolar_shift_near_halfway_A": {"r²SCAN+rVV10": 0.36, "r²SCAN": 0.38, "PBEsol": 0.36, "LDA": 0.01}, "r²SCAN+rVV10": {"anions'_mean_travel_against_the_cations_A": 0.549, "effective_charge_of_an_anion_over_that_travel_e": -1.95, "images": {"charge_switched_uC_per_cm2": [0.0, 10.8, 22.2, 32.7, 43.9, 47.7, 51.3, 54.2, 59.5, 70.6, 82.4, 94.9, 103.4], "energy_meV_per_formula_unit": [0.0, 15.3, 53.8, 87.3, 100.4, 99.5, 98.8, 101.1, 103.6, 91.9, 58.9, 26.8, 18.0], "largest_force_left_eV_per_A": 0.05}}, "top": {"r²SCAN+rVV10": {"a_b_c_A": [5.531, 4.999, 5.134], "volume_per_cation_site_A3": 35.49, "by_element": {"Al": {"coordination": 5.9, "bond_A": 1.959, "bader_charge_e": 2.6}, "Hf": {"coordination": 5.8, "bond_A": 2.078, "bader_charge_e": 2.73}, "Zr": {"coordination": 5.7, "bond_A": 2.096, "bader_charge_e": 2.7}, "O": {"coordination": 2.9, "bond_A": 2.082, "bader_charge_e": -1.37}, "H": {"coordination": 2.7, "bond_A": 2.112, "bader_charge_e": -0.65}}, "mean_anion_shifts_from_fluorite_A": {"tetragonal_along_a": 0.492, "polar_along_c": -0.046, "antipolar_along_c": 0.313}}, "gap_eV": {"r²SCAN+rVV10": 4.97, "HSE06": 6.11}}}, "across the cation planes": {"motion": "The threefold oxygens go on through a plane of cations, by the Pbcm structure. That moves charge the opposite way to the other two routes.", "barrier_meV_per_formula_unit": {"r²SCAN+rVV10": 147.3, "r²SCAN": 161.4, "PBEsol": 147.8, "LDA": 141.7, "HSE06": 178.6, "r²SCAN+rVV10 in VASP": 148.9}, "polarisation_uC_per_cm2": {"r²SCAN+rVV10": 69.9, "r²SCAN": 71.5, "PBEsol": 69.5, "LDA": 68.9}, "steepest_slope_as_a_field_there_and_back_MV_per_cm": {"r²SCAN+rVV10": [15.7, 13.1], "r²SCAN": [16.8, 14.3], "PBEsol": [16.3, 13.3], "LDA": [16.4, 13.1]}, "reversed_state's_energy_meV_per_formula_unit": {"r²SCAN+rVV10": 18.3, "r²SCAN": 16.3, "PBEsol": 16.7, "LDA": 18.5}, "r²SCAN+rVV10": {"anions'_mean_travel_against_the_cations_A": 0.713, "effective_charge_of_an_anion_over_that_travel_e": -2.03, "images": {"charge_switched_uC_per_cm2": [0.0, 8.5, 19.9, 35.0, 52.1, 70.2, 90.5, 108.1, 121.7, 132.0, 139.8], "energy_meV_per_formula_unit": [0.0, 9.9, 41.6, 90.2, 132.0, 147.3, 128.4, 88.5, 53.9, 26.7, 18.3], "largest_force_left_eV_per_A": 0.04}}, "top": {"r²SCAN+rVV10": {"a_b_c_A": [5.27, 4.979, 4.937], "volume_per_cation_site_A3": 32.39, "by_element": {"Al": {"coordination": 4.9, "bond_A": 1.905, "bader_charge_e": 2.59}, "Hf": {"coordination": 6.3, "bond_A": 2.118, "bader_charge_e": 2.71}, "Zr": {"coordination": 6.2, "bond_A": 2.127, "bader_charge_e": 2.67}, "O": {"coordination": 3.1, "bond_A": 2.103, "bader_charge_e": -1.36}, "H": {"coordination": 3.2, "bond_A": 2.114, "bader_charge_e": -0.61}}, "mean_anion_shifts_from_fluorite_A": {"tetragonal_along_a": 0.382, "polar_along_c": 0.62, "antipolar_along_c": 0.626}}, "gap_eV": {"r²SCAN+rVV10": 4.51, "HSE06": 5.59}}}}, "easiest_uniform_route": {"r²SCAN+rVV10": "by the tetragonal structure", "r²SCAN": "by the tetragonal structure", "PBEsol": "by the tetragonal structure", "HSE06": "by the tetragonal structure", "r²SCAN+rVV10 in VASP": "by the tetragonal structure", "note": "r²SCAN+rVV10 counts the second band with the layers changing roles. The other methods have only the first bands."}, "lowest_free_path_found": {"search": "PET-MAD relaxed 14 paths, towards 3 reversed states. The one that was kept, by its r²SCAN+rVV10 top, began as the route by the tetragonal structure, taken as a moving front. It has 3 high summits in PET-MAD, of which r²SCAN+rVV10 refined 2. No path began from the second, lower band with the layers changing roles, which might have led to a lower one.", "barrier_meV_per_formula_unit": {"r²SCAN+rVV10": 48.1, "r²SCAN": 47.2, "PBEsol": 46.8, "LDA": 43.6, "HSE06": 45.1, "r²SCAN+rVV10 in VASP": 49.5}, "r²SCAN+rVV10": {"barrier_eV_per_cell": 1.54, "barrier_over_the_lowest_uniform_one": 0.91, "rows_of_oxygen_at_the_top": {"under a fifth of the way": 0, "on their way": 8, "over four fifths of the way": 0}}, "top": {"r²SCAN+rVV10": {"a_b_c_A": [5.208, 5.058, 5.062], "volume_per_cation_site_A3": 33.33, "by_element": {"Al": {"coordination": 4.0, "bond_A": 1.828, "bader_charge_e": 2.58}, "Hf": {"coordination": 6.4, "bond_A": 2.121, "bader_charge_e": 2.73}, "Zr": {"coordination": 6.3, "bond_A": 2.136, "bader_charge_e": 2.69}, "O": {"coordination": 3.1, "bond_A": 2.116, "bader_charge_e": -1.36}, "H": {"coordination": 2.5, "bond_A": 2.038, "bader_charge_e": -0.62}}, "mean_anion_shifts_from_fluorite_A": {"tetragonal_along_a": 0.304, "polar_along_c": 0.1, "antipolar_along_c": 0.07}}, "gap_eV": {"r²SCAN+rVV10": 4.73, "HSE06": 5.89}}}, "changes": {"from": "Hf0.5Zr0.5O2, stress-free", "the barrier to uniform reversal by the tetragonal structure, in meV per formula unit": {"r²SCAN+rVV10": -9.6, "r²SCAN": -11.0, "PBEsol": -8.0, "LDA": -5.8, "HSE06": -11.6, "methods_agree_on_the_sign": "yes"}, "the barrier to uniform reversal with the layers changing roles, in meV per formula unit": {"r²SCAN+rVV10": 5.1, "r²SCAN": 6.2, "PBEsol": 3.3, "HSE06": 6.0, "methods_agree_on_the_sign": "yes among these, but there is no value in LDA"}, "the barrier to uniform reversal across the cation planes, in meV per formula unit": {"r²SCAN+rVV10": -0.9, "r²SCAN": -0.4, "PBEsol": -4.6, "LDA": -6.6, "HSE06": -2.9, "methods_agree_on_the_sign": "too close to tell"}, "the barrier on the lowest free path found, in meV per formula unit": {"methods_agree_on_the_sign": "yes", "note": "The two paths lead to different reversed states, by different routes, which the methods can rank differently."}, "the polarisation that reverses by the tetragonal structure, in μC/cm²": {"r²SCAN+rVV10": -2.1, "r²SCAN": -2.4, "PBEsol": -2.1, "LDA": -1.8, "methods_agree_on_the_sign": "yes"}, "the polarisation that reverses across the cation planes, in μC/cm²": {"r²SCAN+rVV10": 2.6, "r²SCAN": 3.0, "PBEsol": 2.5, "LDA": 2.2, "methods_agree_on_the_sign": "yes"}}, "r²SCAN+rVV10_structure_at_the_top_by_the_tetragonal_structure": {"cell_A": [[10.449, 0.0, 0.0], [0.0, 10.116, 0.0], [0.0, 0.0, 10.125]], "fractional_positions": {"Al": "0.9985 0.0023 0.0192", "Hf": "0.9895 0.0066 0.5266; 0.0116 0.2471 0.7763; 0.9928 0.5074 0.5244; 0.0032 0.7588 0.2613; 0.2395 0.2484 0.5257; 0.2375 0.7488 0.5225; 0.5085 0.2479 0.2798; 0.5094 0.2448 0.7788; 0.4893 0.5020 0.0303; 0.4897 0.5021 0.5278; 0.5049 0.7443 0.2812; 0.7534 0.9984 0.7771; 0.7444 0.2439 0.0277; 0.7430 0.2459 0.5266; 0.7385 0.7385 0.0318", "Zr": "0.0030 0.2462 0.2659; 0.9945 0.5035 0.0225; 0.0018 0.7571 0.7771; 0.2552 0.0080 0.2770; 0.2574 0.0028 0.7748; 0.2459 0.2493 0.0271; 0.2504 0.5067 0.2754; 0.2544 0.5053 0.7737; 0.2445 0.7542 0.0233; 0.4938 0.0022 0.0303; 0.4928 0.0035 0.5273; 0.5066 0.7434 0.7785; 0.7580 0.9945 0.2732; 0.7597 0.4989 0.2795; 0.7554 0.5011 0.7755; 0.7431 0.7444 0.5275", "O": "0.1543 0.1375 0.1629; 0.1005 0.1195 0.4050; 0.1446 0.1223 0.6556; 0.0909 0.1143 0.9120; 0.0934 0.3746 0.1326; 0.1611 0.3623 0.3795; 0.0865 0.3639 0.6302; 0.1603 0.3593 0.8769; 0.1442 0.6329 0.1492; 0.0982 0.6217 0.3959; 0.1438 0.6206 0.6467; 0.1001 0.6171 0.8958; 0.0834 0.8812 0.1174; 0.1600 0.8604 0.3712; 0.0861 0.8650 0.6244; 0.1648 0.8545 0.8674; 0.4013 0.1375 0.1487; 0.3535 0.1377 0.3999; 0.3961 0.1354 0.6496; 0.3535 0.1313 0.8993; 0.3389 0.3943 0.1297; 0.4127 0.3924 0.3774; 0.3354 0.3915 0.6267; 0.4124 0.3855 0.8814; 0.3956 0.6384 0.1478; 0.3511 0.6358 0.3982; 0.3941 0.6349 0.6475; 0.3528 0.6304 0.8995; 0.3364 0.8955 0.1290; 0.4113 0.8902 0.3792; 0.3357 0.8902 0.6271; 0.4121 0.8855 0.8833; 0.6503 0.1135 0.1484; 0.6031 0.1171 0.3995; 0.6475 0.1180 0.6495; 0.6072 0.1107 0.8980; 0.5903 0.3556 0.1259; 0.6610 0.3592 0.3818; 0.5861 0.3608 0.6306; 0.6647 0.3535 0.8775; 0.6425 0.6092 0.1499; 0.6015 0.6153 0.4004; 0.6437 0.6159 0.6490; 0.6023 0.6102 0.8995; 0.5879 0.8574 0.1321; 0.6590 0.8603 0.3828; 0.5896 0.8650 0.6363; 0.6662 0.8545 0.8822; 0.9034 0.1169 0.1211; 0.8518 0.1345 0.3922; 0.8941 0.1329 0.6541; 0.8438 0.3694 0.1428; 0.9136 0.3880 0.3832; 0.8370 0.3889 0.6295; 0.9073 0.3781 0.8877; 0.8944 0.6201 0.1499; 0.8513 0.6328 0.3994; 0.8952 0.6332 0.6497; 0.8527 0.6372 0.8979; 0.8395 0.8622 0.1455; 0.9117 0.8900 0.3835; 0.8392 0.8858 0.6347; 0.9159 0.9155 0.8840", "H": "0.8367 0.1443 0.8826"}}, "notes_on_the_results": {"doubts": ["In LDA the band with the layers changing roles settled on another way than in r²SCAN+rVV10, so its top (54.9 meV per formula unit) isn't counted as this route's barrier."]}, "run_times": ["tighter r²SCAN+rVV10 relaxations of the phases in our DFT code, 5 runs (96 atoms): 48 to 95 s each on 8 vCPUs (AMD EPYC 9755).", "one route's r²SCAN+rVV10 relaxations and elastic bands in our DFT code, with starts and steps from PET-MAD, 4 runs (96 atoms): 710 to 1,114 s each on 8 vCPUs (AMD EPYC 9755).", "a search for paths with PET-MAD, and its r²SCAN+rVV10 saddles in our DFT code, 2 runs (96 atoms): 1,071 to 1,809 s each on 16 vCPUs (Intel Xeon 6975P-C).", "r²SCAN+rVV10 single points in our DFT code, with a search for lower electronic states and Bader charges (96 atoms): 2,214 s on 8 vCPUs (AMD EPYC 9755).", "the phases, bands and saddle relaxed again in r²SCAN, in our DFT code, with steps from PET-MAD (96 atoms): 2,010 s on 8 vCPUs (AMD EPYC 9755).", "tighter r²SCAN relaxations of the phases in our DFT code (96 atoms): 306 s on 8 vCPUs (AMD EPYC 9755).", "r²SCAN single points in our DFT code, with a search for lower electronic states (96 atoms): 1,396 s on 8 vCPUs (AMD EPYC 9755).", "the phases, bands and saddle relaxed again in PBEsol, in our DFT code, with steps from PET-MAD (96 atoms): 1,437 s on 8 vCPUs (AMD EPYC 9755).", "tighter PBEsol relaxations of the phases in our DFT code (96 atoms): 297 s on 8 vCPUs (AMD EPYC 9755).", "PBEsol single points in our DFT code, with a search for lower electronic states (96 atoms): 226 s on 8 vCPUs (AMD EPYC 9755).", "the phases, bands and saddle relaxed again in LDA, in our DFT code, with steps from PET-MAD (96 atoms): 2,616 s on 8 vCPUs (AMD EPYC 9755).", "tighter LDA relaxations of the phases in our DFT code (96 atoms): 217 s on 8 vCPUs (AMD EPYC 9755).", "LDA single points in our DFT code, with a search for lower electronic states (96 atoms): 190 s on 8 vCPUs (AMD EPYC 9755).", "HSE06 single points in our DFT code, with a search for lower electronic states, 2 runs (96 atoms): 74 to 80 s each on one H100.", "r²SCAN+rVV10 single points in our DFT code, with a search for lower electronic states and Berry phases (96 atoms): 2,365 s on 8 vCPUs (AMD EPYC 9755).", "r²SCAN single points in our DFT code, with a search for lower electronic states and Berry phases (96 atoms): 2,454 s on 8 vCPUs (AMD EPYC 9755).", "PBEsol single points in our DFT code, with a search for lower electronic states and Berry phases (96 atoms): 753 s on 8 vCPUs (AMD EPYC 9755).", "LDA single points in our DFT code, with a search for lower electronic states and Berry phases (96 atoms): 779 s on 8 vCPUs (AMD EPYC 9755).", "r²SCAN+rVV10 single points in our DFT code, with a search for lower electronic states (96 atoms): 211 s on 8 vCPUs (AMD EPYC 9755)."]}